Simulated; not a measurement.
{"formula": "CuCrO2", "space_group": "R-3m", "property": "effective masses", "method": {"name": "r²SCAN+U without spin–orbit coupling or phonons, as the bare bands' conductivity masses, averaged over each edge's carriers at 300 K", "program": "The DFT code and BoltzTraP2 26.3.1"}, "notes": ["A carrier's mass is the harmonic mean over directions.", "The distance to the next band is the least at one k-point, among the states within 0.1 eV of the edge.", "The masses are averaged over magnetic domains.", "The moments are held in their order, which a real crystal may have lost at 300 K. Another order, even of nearly the same energy, can halve or double a heavy mass.", "These masses can depend strongly on the U, and with the same U two codes differed by a quarter in one of our tests. Real carriers in such a crystal may hop as small polarons, which are left out.", "The remaining notes are on the crystal's structure and ground state.", "In our tests on oxides, the gap in r²SCAN with a U missed measured ones by 0.5 eV on average, and was about as often too wide as too narrow.", "r²SCAN+U can choose the wrong magnetic order, or give one to a crystal that really has none."], "caution": "Some of these results are doubtful; see the notes after them.", "structure": {"cell": {"a": 2.972, "c": 17.095}, "sites": [["Cu", "3a", 0, 0, 0], ["Cr", "3b", 0, 0, 0.5], ["O", "6c", 0, 0, 0.1074]], "relaxed_in": "r²SCAN+U (U = 1 eV on Cr)", "starting_structure": "a measured one from the Crystallography Open Database"}, "values": {"electron_mass_mₑ": 0.99, "electron_masses_by_direction_mₑ": {"in the ab plane": 1.0, "along c": 0.93}, "electron_density_of_states_mass_mₑ": 1.6, "effective_density_of_conduction_states_at_300_K_per_cm3": 5.2e+19, "distance_to_the_next_conduction_band_of_its_spin_eV": 0.55, "hole_mass_mₑ": 3.3, "hole_masses_by_direction_mₑ": {"in the ab plane": 2.4, "along c": 15}, "hole_density_of_states_mass_mₑ": 9.5, "effective_density_of_valence_states_at_300_K_per_cm3": 7.4e+20, "distance_to_the_next_valence_band_of_its_spin_eV": 0.0}, "ground_state": {"method": "r²SCAN+U", "program": "dft", "energy_above_hull_meV_per_atom": 0, "magnetic_order": "antiferromagnetic"}, "notes_on_the_results": {"notes": ["The magnetic cell is twice as large as the crystal's primitive cell. That folds the bands, so the next band can be the same one, brought from another wavevector.", "The remaining notes are on the crystal's structure and ground state.", "In its magnetic order, a distortion strains the crystal by up to 0.7%, which is averaged out in the structure that is given."], "on_the_method": {"known_error": "We have no test on magnets or on bands as narrow as its holes', whose masses depend strongly on the functional and the U, and whose real carriers often hop as small polarons."}}, "run_times": {"this_property": ["r²SCAN+U single point with band energies, 5 runs (8 atoms, 800 k-points, spin-polarised): from 12 s (bands at 258 k-points) to 20 s (bands at 320 k-points) on 16 vCPUs (AMD EPYC), summing to 75 s.", "BoltzTraP2, band interpolation and Boltzmann transport (8 atoms, 6 bands, 679 irreducible k-points): 18 s on 4 vCPUs (AMD EPYC).", "Together these used 21 vCPU-minutes."]}}